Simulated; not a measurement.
{"material": "amorphous Hf₀.₆Al₀.₄O₁.₈ on Si", "family": "amorphous insulators on silicon, germanium and other cubic channels", "design": {"channel": "Si", "host": "Hf", "guest": "Al", "share": 0.4, "nitrogen": 0}, "what": "one periodic stack of amorphous Hf₀.₆Al₀.₄O₁.₈ and Si(001), with two interfaces", "formula": "Al16Hf24O88Si88", "method": "A stack is periodic, with two abrupt interfaces on Si(001), and has no native oxide, interlayer, hydrogen or fixed charge. The insulator has just enough extra anions to take the electrons of the faces' cut bonds. The insulator was melted and quenched between the faces by the learned potential PET-MAD, with every mass set to 25 u, under restraints that keep the channel whole, its back bonds free of anions, the anions apart and the film unpolarised. Then r²SCAN relaxed it for up to about eight steps at one k-point, with the channel's inner planes held, and lined up the two sides by the potentials at their atoms. The insulator's edges are medians over 6 cells of the glass alone, which PET-MAD quenched and r²SCAN relaxed. They are from PBE0 with 1/ε∞ of exact exchange, in one snapshot of PET-MAD's zero-point and 300 K vibrations. The channel's edges are HSE06's at r²SCAN's lattice, with the valence edge raised as spin–orbit coupling raises r²SCAN's. The code is our DFT code, but for the channel's lattice and spin–orbit shift and the glass's ε∞, which are VASP's.", "check_against_measurements": {"summary": "This method failed its check, against internal photoemission from one group on 12 channels and photoemission from seven groups on silicon. Between channels, a change in the insulator's conduction edge over the channel's valence edge was 0.68 eV off (root mean square), where 0.5 was allowed and predicting no change gives 0.70. A change of insulator was 0.69 eV off for electrons, against 0.64, and 0.87 for holes, against 0.92. Without silica, both were about twice as far off as predicting no change. Against internal photoemission, the conduction edges of insulators other than silica lay 0.5 eV too low on silicon, on average, and 0.5 eV too high on germanium. Barriers for holes were 0.7 eV too high on average, and Al₂O₃'s and HfO₂'s on silicon 0.9 to 2.3 eV too high. Nine of the alloy channels weren't compared, SiGe among them. The channel's gap, which the barrier for electrons subtracts, is unchecked, as are the density, the permittivity and the bonds.", "properties": {}}, "caveats": ["The potential feels no long-range field, and it sets where the ions near the interface end up, and so the interface's dipole. Melting eight pairs again in r²SCAN moved their mean barriers by up to 0.7 eV, and the standard errors leave that out.", "A stack has a gap if r²SCAN gives it over 0.3 eV at its one k-point. The others are averaged in, and the mean is unsound if they are the majority.", "By our own rule, a cell is partly crystallised if its cations' strongest Bragg peak is over half a perfect crystal's. Glassy ones have 0.15 to 0.4 of it, and some lie between.", "The hybrid's gaps of these glasses can miss those of real films by about 2 eV either way. Silica's is 9.9 eV against a measured 8.9 (Afanas'ev and Stesmans, 2000)."], "against_photoemission": "This very pair wasn't compared. In the check's Al₂Hf₂O₇ on Si, the insulator's conduction edge over the channel's valence edge is 0.76 eV below one group's measured value, and the barrier for holes is 1.77 eV above one group's measured value. This design may miss by another amount.", "this_stack": {"electron_barrier_ev": 1.231, "hole_barrier_ev": 4.236, "r2scan_gap_at_one_k_point_ev": 1.229}, "mean_of_all_stacks": {"electron_barrier_ev": 1.325, "hole_barrier_ev": 4.142, "percent_with_a_gap": 100.0}, "partly_crystallised": false, "strongest_bragg_peak_of_the_cations": 0.294, "mean_atom_of_the_channel_faces": {"bonds_to_insulator_anions": 2.0, "bonds_to_insulator_cations": 0.0, "bonds_along_the_face": 0.0, "share_with_under_four_bonds": 0.0}, "largest_force_left_ev_angstrom": 0.068, "quench_ps": 13.8, "structure_from_learned_potential": {"lattice_angstrom": [[10.88, 0.0, 0.0], [0.0, 10.88, 0.0], [0.0, 0.0, 30.015]], "sites_fractional": [["Si", 0.0268, 0.0106, 0.4568], ["Si", 0.2273, 0.2236, 0.4512], ["Si", 0.9835, 0.4731, 0.4598], ["Si", 0.2827, 0.7671, 0.4545], ["Si", 0.4859, 0.9754, 0.4518], ["Si", 0.765, 0.2762, 0.4592], ["Si", 0.5307, 0.5174, 0.4519], ["Si", 0.7335, 0.7259, 0.45], ["Si", 0.1202, 0.3709, 0.4094], ["Si", 0.3776, 0.1216, 0.4084], ["Si", 0.1306, 0.8702, 0.41], ["Si", 0.3794, 0.6202, 0.409], ["Si", 0.6333, 0.375, 0.407], ["Si", 0.8729, 0.1213, 0.415], ["Si", 0.6263, 0.8703, 0.4063], ["Si", 0.882, 0.6169, 0.41], ["Si", 0.9942, 0.2464, 0.3645], ["Si", 0.2504, 0.9987, 0.3628], ["Si", 0.0019, 0.7483, 0.3645], ["Si", 0.2479, 0.4981, 0.3644], ["Si", 0.5013, 0.25, 0.3637], ["Si", 0.7514, 0.0021, 0.3644], ["Si", 0.4988, 0.7472, 0.3618], ["Si", 0.7552, 0.5008, 0.362], ["Si", 0.125, 0.125, 0.3172], ["Si", 0.375, 0.375, 0.3172], ["Si", 0.125, 0.625, 0.3172], ["Si", 0.375, 0.875, 0.3172], ["Si", 0.625, 0.125, 0.3172], ["Si", 0.875, 0.375, 0.3172], ["Si", 0.625, 0.625, 0.3172], ["Si", 0.875, 0.875, 0.3172], ["Si", 0.0, 0.0, 0.2719], ["Si", 0.25, 0.25, 0.2719], ["Si", 0.0, 0.5, 0.2719], ["Si", 0.25, 0.75, 0.2719], ["Si", 0.5, 0.0, 0.2719], ["Si", 0.75, 0.25, 0.2719], ["Si", 0.5, 0.5, 0.2719], ["Si", 0.75, 0.75, 0.2719], ["Si", 0.125, 0.375, 0.2265], ["Si", 0.375, 0.125, 0.2265], ["Si", 0.125, 0.875, 0.2265], ["Si", 0.375, 0.625, 0.2265], ["Si", 0.625, 0.375, 0.2265], ["Si", 0.875, 0.125, 0.2265], ["Si", 0.625, 0.875, 0.2265], ["Si", 0.875, 0.625, 0.2265], ["Si", 0.0, 0.25, 0.1812], ["Si", 0.25, 0.0, 0.1812], ["Si", 0.0, 0.75, 0.1812], ["Si", 0.25, 0.5, 0.1812], ["Si", 0.5, 0.25, 0.1812], ["Si", 0.75, 0.0, 0.1812], ["Si", 0.5, 0.75, 0.1812], ["Si", 0.75, 0.5, 0.1812], ["Si", 0.125, 0.125, 0.1359], ["Si", 0.375, 0.375, 0.1359], ["Si", 0.125, 0.625, 0.1359], ["Si", 0.375, 0.875, 0.1359], ["Si", 0.625, 0.125, 0.1359], ["Si", 0.875, 0.375, 0.1359], ["Si", 0.625, 0.625, 0.1359], ["Si", 0.875, 0.875, 0.1359], ["Si", 0.0029, 0.0001, 0.0889], ["Si", 0.2481, 0.2517, 0.0902], ["Si", 0.9974, 0.5054, 0.0918], ["Si", 0.2493, 0.7495, 0.0878], ["Si", 0.5033, 0.003, 0.092], ["Si", 0.7482, 0.2466, 0.0895], ["Si", 0.4992, 0.5038, 0.0883], ["Si", 0.7474, 0.7495, 0.0901], ["Si", 0.1258, 0.3883, 0.0469], ["Si", 0.383, 0.129, 0.0472], ["Si", 0.1269, 0.8777, 0.0408], ["Si", 0.3786, 0.6319, 0.0394], ["Si", 0.6221, 0.3708, 0.044], ["Si", 0.8753, 0.1236, 0.0432], ["Si", 0.6282, 0.8841, 0.0459], ["Si", 0.8737, 0.6245, 0.0449], ["Si", 0.9839, 0.278, 0.0052], ["Si", 0.2823, 0.9918, 0.0008], ["Si", 0.9753, 0.7684, 0.9984], ["Si", 0.2616, 0.4881, 0.9962], ["Si", 0.471, 0.2754, 0.9972], ["Si", 0.7692, 0.9797, 0.9959], ["Si", 0.4889, 0.7886, 0.9982], ["Si", 0.7701, 0.4729, 0.0016], ["Al", 0.2359, 0.2509, 0.8446], ["Al", 0.4701, 0.0524, 0.8221], ["O", 0.3996, 0.2018, 0.8344], ["O", 0.0898, 0.2961, 0.5778], ["O", 0.4445, 0.5593, 0.9276], ["O", 0.322, 0.5967, 0.7064], ["O", 0.1562, 0.4284, 0.701], ["O", 0.6291, 0.292, 0.8113], ["O", 0.9487, 0.284, 0.8406], ["O", 0.289, 0.2853, 0.6312], ["Hf", 0.9957, 0.4751, 0.8286], ["Hf", 0.5585, 0.2591, 0.8837], ["O", 0.4004, 0.7517, 0.6408], ["Hf", 0.0266, 0.0603, 0.8372], ["O", 0.8754, 0.0562, 0.6824], ["O", 0.8021, 0.4638, 0.8156], ["Hf", 0.2562, 0.7895, 0.8279], ["O", 0.2027, 0.6622, 0.8791], ["O", 0.0147, 0.44, 0.8974], ["O", 0.3816, 0.9195, 0.83], ["O", 0.6909, 0.4469, 0.5694], ["Al", 0.9996, 0.2279, 0.6185], ["O", 0.0902, 0.5854, 0.7829], ["O", 0.1829, 0.1425, 0.7106], ["O", 0.8985, 0.8732, 0.7321], ["O", 0.462, 0.2998, 0.568], ["O", 0.5775, 0.6993, 0.7107], ["Hf", 0.4994, 0.24, 0.6302], ["O", 0.7766, 0.5785, 0.7227], ["O", 0.0497, 0.7502, 0.5671], ["O", 0.0508, 0.5246, 0.5054], ["Hf", 0.274, 0.4843, 0.6536], ["O", 0.963, 0.2974, 0.6719], ["O", 0.4852, 0.4224, 0.8573], ["O", 0.6016, 0.1199, 0.588], ["O", 0.7149, 0.0301, 0.9494], ["O", 0.0468, 0.237, 0.9563], ["Al", 0.8037, 0.2272, 0.6768], ["O", 0.8813, 0.7165, 0.79], ["O", 0.4955, 0.1201, 0.7648], ["O", 0.6837, 0.2432, 0.5073], ["Hf", 0.1587, 0.615, 0.547], ["O", 0.7432, 0.3844, 0.6811], ["O", 0.8738, 0.3674, 0.9807], ["O", 0.7759, 0.8752, 0.8697], ["O", 0.4724, 0.411, 0.6615], ["Hf", 0.8871, 0.8463, 0.5445], ["O", 0.1283, 0.1183, 0.4666], ["O", 0.9897, 0.9513, 0.5042], ["Al", 0.7528, 0.5638, 0.6], ["O", 0.183, 0.4048, 0.8228], ["O", 0.2232, 0.7639, 0.7604], ["O", 0.5986, 0.0774, 0.8624], ["Hf", 0.985, 0.704, 0.6305], ["O", 0.704, 0.5289, 0.9593], ["O", 0.6426, 0.1502, 0.6681], ["O", 0.2735, 0.2847, 0.4973], ["O", 0.4029, 0.1026, 0.6601], ["Hf", 0.5342, 0.019, 0.7078], ["Al", 0.7409, 0.0171, 0.8922], ["Al", 0.5873, 0.3708, 0.5369], ["O", 0.2789, 0.4912, 0.5764], ["O", 0.2467, 0.7065, 0.5025], ["Al", 0.072, 0.6012, 0.9136], ["O", 0.5406, 0.4457, 0.7583], ["O", 0.4996, 0.4469, 0.4975], ["O", 0.0189, 0.6997, 0.9542], ["Hf", 0.8126, 0.2709, 0.793], ["O", 0.6344, 0.6149, 0.6367], ["O", 0.5113, 0.2388, 0.9466], ["Hf", 0.1426, 0.2797, 0.7464], ["O", 0.7306, 0.3007, 0.8969], ["O", 0.9994, 0.6493, 0.6995], ["O", 0.8738, 0.3744, 0.474], ["O", 0.8883, 0.0814, 0.7925], ["O", 0.8425, 0.183, 0.6145], ["O", 0.6533, 0.6849, 0.8003], ["O", 0.0995, 0.0947, 0.6324], ["Hf", 0.0302, 0.755, 0.7526], ["Al", 0.195, 0.2058, 0.9315], ["O", 0.1541, 0.6157, 0.6279], ["O", 0.9141, 0.8959, 0.6207], ["Hf", 0.7989, 0.7104, 0.8508], ["Al", 0.4747, 0.2856, 0.7803], ["Hf", 0.2891, 0.7831, 0.6908], ["O", 0.8894, 0.0963, 0.8866], ["O", 0.8733, 0.874, 0.9853], ["Al", 0.5571, 0.751, 0.6539], ["O", 0.9598, 0.6341, 0.8671], ["O", 0.2774, 0.3214, 0.8995], ["Al", 0.8262, 0.0248, 0.7398], ["O", 0.3509, 0.3663, 0.9895], ["O", 0.3813, 0.8753, 0.4668], ["Hf", 0.2664, 0.5313, 0.7691], ["O", 0.5507, 0.027, 0.496], ["O", 0.4007, 0.9034, 0.7156], ["O", 0.8249, 0.7033, 0.5847], ["O", 0.5724, 0.754, 0.9558], ["Hf", 0.9191, 0.4714, 0.6971], ["O", 0.7982, 0.7779, 0.4944], ["O", 0.2489, 0.0814, 0.9599], ["O", 0.9635, 0.3662, 0.7594], ["Hf", 0.6082, 0.508, 0.6964], ["Hf", 0.2631, 0.3183, 0.5607], ["Hf", 0.7424, 0.0236, 0.6216], ["Al", 0.0098, 0.977, 0.6597], ["Hf", 0.3231, 0.5082, 0.8871], ["O", 0.6634, 0.6043, 0.8775], ["Hf", 0.6195, 0.5028, 0.8191], ["O", 0.8956, 0.5368, 0.6332], ["O", 0.2023, 0.5232, 0.9472], ["O", 0.678, 0.9433, 0.7435], ["Hf", 0.9083, 0.2835, 0.9068], ["O", 0.1441, 0.1456, 0.8803], ["O", 0.775, 0.1929, 0.7356], ["Al", 0.6489, 0.0928, 0.5328], ["O", 0.3542, 0.6118, 0.8185], ["O", 0.1145, 0.8572, 0.6772], ["O", 0.3804, 0.8868, 0.9837], ["O", 0.623, 0.9015, 0.6534], ["Al", 0.2429, 0.1444, 0.6581], ["O", 0.3244, 0.3434, 0.7598], ["O", 0.7624, 0.9861, 0.5545], ["O", 0.6279, 0.6271, 0.465], ["Al", 0.5947, 0.6122, 0.9309], ["O", 0.1484, 0.1682, 0.8003], ["O", 0.0961, 0.8905, 0.8243], ["Hf", 0.7308, 0.7528, 0.7462]]}, "structure_after_r2scan": {"lattice_angstrom": [[10.88, 0.0, 0.0], [0.0, 10.88, 0.0], [0.0, 0.0, 30.015]], "sites_fractional": [["Si", 0.0276, 0.0122, 0.4569], ["Si", 0.2247, 0.2266, 0.4517], ["Si", 0.9788, 0.4744, 0.4557], ["Si", 0.2836, 0.7735, 0.4507], ["Si", 0.486, 0.9788, 0.4507], ["Si", 0.7636, 0.2789, 0.4578], ["Si", 0.5312, 0.5211, 0.4514], ["Si", 0.7334, 0.7285, 0.4498], ["Si", 0.1195, 0.3713, 0.4087], ["Si", 0.3766, 0.1258, 0.4092], ["Si", 0.1291, 0.8744, 0.4089], ["Si", 0.3795, 0.6215, 0.4084], ["Si", 0.631, 0.3769, 0.4067], ["Si", 0.8718, 0.1213, 0.4158], ["Si", 0.6267, 0.8725, 0.4064], ["Si", 0.8796, 0.6206, 0.4089], ["Si", 0.9935, 0.2456, 0.3642], ["Si", 0.2516, 0.0013, 0.3625], ["Si", 0.0021, 0.7497, 0.3636], ["Si", 0.2481, 0.4985, 0.3638], ["Si", 0.5008, 0.2506, 0.3632], ["Si", 0.7519, 0.0024, 0.3641], ["Si", 0.5002, 0.7481, 0.3615], ["Si", 0.7543, 0.5011, 0.3615], ["Si", 0.125, 0.125, 0.3172], ["Si", 0.375, 0.375, 0.3172], ["Si", 0.125, 0.625, 0.3172], ["Si", 0.375, 0.875, 0.3172], ["Si", 0.625, 0.125, 0.3172], ["Si", 0.875, 0.375, 0.3172], ["Si", 0.625, 0.625, 0.3172], ["Si", 0.875, 0.875, 0.3172], ["Si", 0.0, 0.0, 0.2719], ["Si", 0.25, 0.25, 0.2719], ["Si", 0.0, 0.5, 0.2719], ["Si", 0.25, 0.75, 0.2719], ["Si", 0.5, 0.0, 0.2719], ["Si", 0.75, 0.25, 0.2719], ["Si", 0.5, 0.5, 0.2719], ["Si", 0.75, 0.75, 0.2719], ["Si", 0.125, 0.375, 0.2265], ["Si", 0.375, 0.125, 0.2265], ["Si", 0.125, 0.875, 0.2265], ["Si", 0.375, 0.625, 0.2265], ["Si", 0.625, 0.375, 0.2265], ["Si", 0.875, 0.125, 0.2265], ["Si", 0.625, 0.875, 0.2265], ["Si", 0.875, 0.625, 0.2265], ["Si", 0.0, 0.25, 0.1812], ["Si", 0.25, 0.0, 0.1812], ["Si", 0.0, 0.75, 0.1812], ["Si", 0.25, 0.5, 0.1812], ["Si", 0.5, 0.25, 0.1812], ["Si", 0.75, 0.0, 0.1812], ["Si", 0.5, 0.75, 0.1812], ["Si", 0.75, 0.5, 0.1812], ["Si", 0.125, 0.125, 0.1359], ["Si", 0.375, 0.375, 0.1359], ["Si", 0.125, 0.625, 0.1359], ["Si", 0.375, 0.875, 0.1359], ["Si", 0.625, 0.125, 0.1359], ["Si", 0.875, 0.375, 0.1359], ["Si", 0.625, 0.625, 0.1359], ["Si", 0.875, 0.875, 0.1359], ["Si", 0.0016, 0.0003, 0.0892], ["Si", 0.2476, 0.2516, 0.0904], ["Si", 0.9968, 0.5052, 0.0918], ["Si", 0.2479, 0.7501, 0.0881], ["Si", 0.5027, 0.0031, 0.0919], ["Si", 0.7467, 0.2472, 0.0898], ["Si", 0.4976, 0.5038, 0.0884], ["Si", 0.7466, 0.7495, 0.0902], ["Si", 0.1224, 0.385, 0.0464], ["Si", 0.3797, 0.1277, 0.0471], ["Si", 0.1239, 0.877, 0.0412], ["Si", 0.3749, 0.6308, 0.0396], ["Si", 0.6188, 0.3696, 0.0441], ["Si", 0.8715, 0.1219, 0.0432], ["Si", 0.6254, 0.8817, 0.0457], ["Si", 0.8715, 0.6229, 0.0449], ["Si", 0.9792, 0.2753, 0.005], ["Si", 0.2781, 0.9899, 0.0014], ["Si", 0.9726, 0.7675, 0.9992], ["Si", 0.258, 0.4858, 0.9967], ["Si", 0.467, 0.2736, 0.9977], ["Si", 0.7664, 0.9771, 0.9963], ["Si", 0.484, 0.7871, 0.9985], ["Si", 0.766, 0.4723, 0.002], ["Al", 0.2256, 0.2444, 0.8438], ["Al", 0.4623, 0.049, 0.8211], ["O", 0.3894, 0.1962, 0.8337], ["O", 0.0852, 0.3037, 0.578], ["O", 0.4382, 0.5515, 0.927], ["O", 0.3323, 0.5911, 0.7087], ["O", 0.1534, 0.4364, 0.7046], ["O", 0.6205, 0.2888, 0.8109], ["O", 0.9412, 0.282, 0.8409], ["O", 0.2838, 0.2927, 0.6315], ["Hf", 0.987, 0.474, 0.8292], ["Hf", 0.5487, 0.2543, 0.8837], ["O", 0.3994, 0.7386, 0.6403], ["Hf", 0.0164, 0.0555, 0.8363], ["O", 0.8715, 0.057, 0.6829], ["O", 0.7932, 0.4621, 0.8162], ["Hf", 0.2522, 0.7821, 0.8263], ["O", 0.1937, 0.6573, 0.8782], ["O", 0.0078, 0.4375, 0.8974], ["O", 0.3735, 0.9148, 0.828], ["O", 0.6914, 0.449, 0.5708], ["Al", 0.9955, 0.2367, 0.6187], ["O", 0.0841, 0.59, 0.7863], ["O", 0.1819, 0.1472, 0.7102], ["O", 0.8892, 0.8746, 0.735], ["O", 0.458, 0.3094, 0.5682], ["O", 0.5756, 0.7038, 0.7104], ["Hf", 0.4975, 0.2443, 0.6293], ["O", 0.7714, 0.5809, 0.7239], ["O", 0.0517, 0.7455, 0.5691], ["O", 0.0453, 0.529, 0.5013], ["Hf", 0.2747, 0.4887, 0.6558], ["O", 0.962, 0.3011, 0.6734], ["O", 0.4737, 0.4163, 0.856], ["O", 0.6, 0.1265, 0.5864], ["O", 0.7107, 0.0278, 0.9497], ["O", 0.0379, 0.2316, 0.9554], ["Al", 0.8005, 0.2311, 0.6771], ["O", 0.8719, 0.7138, 0.792], ["O", 0.4868, 0.1172, 0.7637], ["O", 0.6835, 0.248, 0.5067], ["Hf", 0.1536, 0.6198, 0.5407], ["O", 0.742, 0.3889, 0.6811], ["O", 0.8684, 0.3652, 0.9806], ["O", 0.7685, 0.8743, 0.8689], ["O", 0.472, 0.413, 0.6612], ["Hf", 0.8855, 0.849, 0.5448], ["O", 0.1281, 0.1202, 0.4683], ["O", 0.9917, 0.9487, 0.5042], ["Al", 0.7567, 0.5668, 0.601], ["O", 0.1727, 0.3982, 0.8208], ["O", 0.2208, 0.7548, 0.7585], ["O", 0.5902, 0.0737, 0.8622], ["Hf", 0.989, 0.7135, 0.6337], ["O", 0.7005, 0.5285, 0.9592], ["O", 0.6378, 0.1536, 0.6674], ["O", 0.2679, 0.2925, 0.4979], ["O", 0.3983, 0.1068, 0.6576], ["Hf", 0.5228, 0.0172, 0.7056], ["Al", 0.7332, 0.0149, 0.8925], ["Al", 0.5876, 0.376, 0.5369], ["O", 0.2607, 0.5023, 0.5772], ["O", 0.2429, 0.712, 0.4984], ["Al", 0.0653, 0.5994, 0.9143], ["O", 0.5374, 0.4448, 0.7578], ["O", 0.5003, 0.4527, 0.4977], ["O", 0.0173, 0.6997, 0.9547], ["Hf", 0.805, 0.2711, 0.7933], ["O", 0.6377, 0.6172, 0.6375], ["O", 0.5057, 0.2357, 0.9466], ["Hf", 0.1361, 0.2807, 0.7467], ["O", 0.7213, 0.2974, 0.8956], ["O", 0.9912, 0.6561, 0.7031], ["O", 0.8709, 0.3776, 0.4728], ["O", 0.8778, 0.0817, 0.7926], ["O", 0.8393, 0.1883, 0.6158], ["O", 0.6453, 0.6825, 0.8007], ["O", 0.0954, 0.1024, 0.6318], ["Hf", 0.0226, 0.761, 0.758], ["Al", 0.1852, 0.1976, 0.9307], ["O", 0.1659, 0.6353, 0.6415], ["O", 0.9113, 0.9035, 0.6193], ["Hf", 0.7884, 0.7077, 0.8522], ["Al", 0.4673, 0.2826, 0.7806], ["Hf", 0.278, 0.7713, 0.6873], ["O", 0.8813, 0.0942, 0.8859], ["O", 0.8704, 0.8721, 0.9845], ["Al", 0.5553, 0.752, 0.6533], ["O", 0.9486, 0.6317, 0.8688], ["O", 0.2657, 0.3148, 0.8985], ["Al", 0.8166, 0.0263, 0.7396], ["O", 0.3494, 0.3665, 0.9886], ["O", 0.3816, 0.8788, 0.4662], ["Hf", 0.258, 0.5308, 0.7685], ["O", 0.55, 0.0309, 0.4952], ["O", 0.3892, 0.9013, 0.7094], ["O", 0.8254, 0.7079, 0.5861], ["O", 0.563, 0.7509, 0.955], ["Hf", 0.9155, 0.478, 0.6986], ["O", 0.7975, 0.7791, 0.495], ["O", 0.2421, 0.0765, 0.9597], ["O", 0.9556, 0.3698, 0.7604], ["Hf", 0.605, 0.5114, 0.6969], ["Hf", 0.2584, 0.3278, 0.561], ["Hf", 0.738, 0.0284, 0.6208], ["Al", 0.0057, 0.9848, 0.658], ["Hf", 0.3141, 0.5024, 0.8876], ["O", 0.6515, 0.6013, 0.8777], ["Hf", 0.6097, 0.501, 0.8196], ["O", 0.9019, 0.5422, 0.6343], ["O", 0.1972, 0.5196, 0.9473], ["O", 0.6687, 0.9453, 0.7418], ["Hf", 0.8989, 0.2814, 0.9071], ["O", 0.137, 0.1355, 0.8793], ["O", 0.7698, 0.1955, 0.7353], ["Al", 0.6488, 0.097, 0.5314], ["O", 0.3483, 0.6088, 0.8183], ["O", 0.1047, 0.8611, 0.6739], ["O", 0.3758, 0.8851, 0.9837], ["O", 0.6162, 0.9051, 0.6514], ["Al", 0.239, 0.15, 0.6573], ["O", 0.3197, 0.3415, 0.76], ["O", 0.761, 0.9905, 0.5539], ["O", 0.6278, 0.6304, 0.4652], ["Al", 0.5867, 0.6079, 0.9318], ["O", 0.136, 0.1635, 0.7992], ["O", 0.0856, 0.8825, 0.8185], ["Hf", 0.7247, 0.7549, 0.7474]]}, "definitions": "The barrier for holes is the channel's valence edge less the insulator's, and that for electrons is the insulator's conduction edge less the channel's. By our own rule, the glass's valence edge passes over one filled level for every 20 anions, which in oxides usually puts it 0.2 to 0.7 eV under the highest, and with nitrogen can put it further. Its conduction edge passes over up to as many empty levels that are spread over fewer than ten atoms.", "run_times": ["r²SCAN and HSE06 on the channel's crystal in our DFT code (8 atoms): 26 s on 16 vCPUs (Intel Xeon).", "melt, quench and vibrations of the glass with PET-MAD, 6 runs (112 atoms): 1,629 to 2,533 s each on 4 vCPUs (AMD EPYC).", "r²SCAN relaxation of the glass in our DFT code, 6 runs (112 atoms): 223 to 724 s each on 16 vCPUs (AMD EPYC, Intel Xeon).", "levels of the glass in our DFT code, once with HSE06 and twice with dielectric-dependent PBE0, 6 runs (112 atoms): 414 to 774 s each on 16 vCPUs (AMD EPYC, Intel Xeon).", "melt and quench of the insulator on the channel with PET-MAD, 10 runs (216 atoms): 553 to 1,271 s each on 16 vCPUs (AMD EPYC, Intel Xeon).", "r²SCAN relaxation of the stack in our DFT code, 10 runs (216 atoms): 105 to 468 s each on 16 vCPUs (AMD EPYC, Intel Xeon)."]}